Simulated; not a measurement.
{"formula": "Na5AuSb2", "space_group": "R-3m", "property": "relaxed structure and formation energy", "method": {"name": "r²SCAN+rVV10", "program": "dft"}, "notes": ["A learned potential took the relaxation's first steps, and DFT finished it. No distortion of lower symmetry was looked for, except any that an order of spins or orbitals brings, so the crystal may be unstable against one.", "The values with spin–orbit coupling rest on a further run, with no atom moved. All the others leave it out.", "The hull is built from a list of measured and predicted phases of these elements, in the same method. Most of those were relaxed by a learned potential and then loosely by DFT, which in a few left the potential's cell as it was.", "In our tests the cohesive energies of 22 transition metals missed by 0.4 eV per atom on average, and a compound carries its elements' errors in proportion.", "A label such as Na1 counts that element's sites, in the structure's order.", "The formation energy is relative to bcc Na, fcc Au and rhombohedral Sb.", "Our list of phases has no other structure of this formula, so none was compared.", "Without spin–orbit coupling, a narrow gap in r²SCAN+rVV10 of a compound of Sb, Te, Hg or Tl can be too wide as well as too narrow.", "With spin–orbit coupling a gap in r²SCAN+rVV10 is usually too narrow, so it needn't be nearer the real one than the gap without."], "caution": "Some of these results are doubtful; see the notes after them.", "values": {"formation_energy_eV_per_atom": -0.523, "energy_above_hull_meV_per_atom": 11, "cohesive_energy_eV_per_atom": 2.41, "band_gap_eV": 0.48, "gap_is_direct": false, "least_direct_gap_eV": 1.07, "density_g_per_cm3": 4.3, "volume_Å3_per_atom": 26.83, "magnetic_order": "none", "formation_energy_with_spin_orbit_eV_per_atom": -0.522, "band_gap_with_spin_orbit_eV": 0.26, "least_direct_gap_with_spin_orbit_eV": 1.04, "dimensions_of_bonding": 3, "is_polar": false, "nearest_neighbours_Å": {"Au–Sb": 2.62, "Na–Sb": 3.07, "Na–Au": 3.23, "Na–Na": 3.34}, "neighbours": {"Na1": "8 Na (6 at 3.34 and 2 at 3.37 Å) and 6 Sb at 3.56 Å", "Na2": "3 Au at 3.23 Å, 7 Na (1 at 3.37, 3 at 3.61 and 3 at 3.78 Å) and 3 Sb at 3.38 Å", "Na3": "4 Sb (3 at 3.07 and 1 at 3.27 Å) and 6 Na (3 at 3.34 and 3 at 3.61 Å)", "Au": "2 Sb at 2.62 Å (180° apart) and 6 Na at 3.23 Å", "Sb": "1 Au at 2.62 Å and 10 Na at 3.07 to 3.56 Å"}, "lowest_mixture_of_other_formulas": [{"formula": "Na3Sb", "space_group": "P6_3/mmc", "share_of_atoms": 0.5, "formation_energy_eV_per_atom": -0.56, "structure_is_from": "the Materials Project"}, {"formula": "Na2AuSb", "space_group": "Cmcm", "share_of_atoms": 0.5, "formation_energy_eV_per_atom": -0.508, "structure_is_from": "the Materials Project"}], "energy_above_that_mixture_meV_per_atom": 11}, "structure": {"cell": {"a": 5.249, "c": 26.983}, "sites": [["Na", "3a", 0, 0, 0], ["Na", "6c", 0, 0, 0.1248], ["Na", "6c", 0, 0, 0.2815], ["Au", "3b", 0, 0, 0.5], ["Sb", "6c", 0, 0, 0.4028]], "relaxed_in": "r²SCAN+rVV10", "before_relaxation": {"source": "a calculated one from the Open Quantum Materials Database", "space_group": "R-3m", "cell": {"a": 5.266, "c": 27.193}, "sites": [["Na", "3a", 0, 0, 0], ["Na", "6c", 0, 0, 0.1241], ["Na", "6c", 0, 0, 0.2807], ["Au", "3b", 0, 0, 0.5], ["Sb", "6c", 0, 0, 0.4025]]}}, "notes_on_the_results": {"notes": ["With a gap as narrow as this crystal's, r²SCAN+rVV10 can put the wrong valley lowest, as it does in Ge.", "The relaxed crystal is itself among the listed phases, one from OQMD.", "No moments survive from a start with parallel spins.", "The band gap is indirect, from the zone-boundary point k = (0, 0, 1.5) to a point near k = (0.5, 0, 0.2). The least direct gap lies at a point near k = (0.47, 0, 1.23). Here k is in the reciprocal axes of the conventional cell."], "on_the_method": {"known_error": "On compounds with a large volume per atom in our tests, it missed measured formation enthalpies by 0.06 eV per atom and volumes by 1.7% on average. Its competing phases and elements may have used any of our builds. Put on one zero, their energies agreed within 0.13 meV per atom in nine of ten, but about one magnetic run in fifty ended in another state."}}, "run_times": {"relaxation_and_ground_state": ["The learned potential PET-MAD, first guess at the structure, which DFT may not use (8 atoms): 14 s on 4 vCPUs (AMD EPYC).", "r²SCAN+rVV10 single point, 4 runs (8 atoms): from 6 s (64 k-points) to 13 s (256 k-points) on 4 vCPUs (Intel Xeon), summing to 39 s.", "r²SCAN+rVV10 relaxation (8 atoms, 108 k-points, 5 steps): 14 s on 4 vCPUs (Intel Xeon).", "r²SCAN+rVV10 single point with band energies, 3 runs (8 atoms, 108 k-points): from 9 s (bands at 51 k-points) to 17 s (bands at 69 k-points) on 4 vCPUs, summing to 35 s.", "r²SCAN+rVV10+SOC single point with band energies, 2 runs (8 atoms, 64 k-points): 8 s (bands at 12 k-points) and 11 s (with a search for the band edges over many further k-points) on 16 vCPUs (Intel Xeon).", "Together these used 12 vCPU-minutes."]}}